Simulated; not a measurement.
{"material": "Hf₃Si₂ on AlAs(110)", "family": "semiconductors under one contact", "design": {"semiconductor": "AlAs", "face": "(110)", "contact": "Hf3Si2"}, "name": "Hf₃Si₂ on AlAs(110)", "semiconductor": "AlAs", "semiconductor_face": "(110)", "contact": "Hf3Si2", "contact_structure": "U₃Si₂ type", "contact_space_group": "P4/mbm", "spin": "none, so any magnetic order is left out", "terminating_element": null, "segregated_element": null, "method": "Periodic cells of alternating semiconductor and contact, each with two interfaces and its own orientation of the contact, which takes the strain. The learned potential PET-MAD chose each cell's endings and arrangement. Our DFT code then relaxed all but the semiconductor's middle in r²SCAN (PAW, 480 eV). A barrier joins r²SCAN's Fermi level to the bulk's HSE06 band edges through the electrostatic potential in that middle, with spin–orbit coupling in the valence edge. It and the interface energy are means of the cell's two interfaces. The interface energy is against the bulk semiconductor and the strained contact, whose strain energy is the learned potential's, at the chemical potentials given, which are in the middle of any range that is left free, and against the pure element for any added atoms. That with no reservoir has each cell at the potentials that favour it least, of those that the two crystals allow. A relaxation has settled once its forces are under 0.12 eV/Å and the next step promises under 0.03 eV, or once they are under 0.35 eV/Å and two steps have gained under 0.03 eV.", "check_against_measurements": {"summary": "The calculated electron barriers were compared with 84 published values, for cleanly laid metals and a few silicides on 16 semiconductors, and their difference between two semiconductors under one contact was 0.42 eV off (root mean square), or 0.38 eV without two partly finished cases. Diamond, SiC, GaN and ZnO were then set aside, as their barriers had been 0.6 to 1.2 eV off in separate checks of changing the contact, and on the other eleven it was 0.30 eV off, against 0.58 eV for predicting none, with barriers that were 0.16 eV too low on average, and nearly 0.4 eV on ZnS, ZnTe and CdTe. The difference between two contacts on one III–V crystal was worse than predicting none, and so was that between two nitrides or other such compounds on Si or Ge. On Ge, counting a later comparison, six of the seven contacts that were calculated under 0.35 eV measure 0.49 to 0.60. The ordered alloys, InAs, GaSb, AlSb, AlP, BP, BAs, BeTe, CdSe, the polar faces of CdS, compound contacts on any of these but Si and Ge, hole barriers, interface energies and the effect of changing the face are unchecked.", "properties": {"electron barrier": {"bar": "missed, with an error in a change of 0.42 eV, against a bar of 0.40 and 1.50 for predicting no change, once two partly finished cases are counted", "least_change_taken_as_resolved": "0.45 eV"}}, "failed": {"a barrier's change between two contacts on one III–V crystal": "an error in a change of 0.22 eV, against a bar of 0.40 and 0.17 for predicting no change", "a barrier's change between two nitrides or other such compounds on Si or Ge": "an error in a change of 0.36 eV, against a bar of 0.40 and 0.26 for predicting no change"}}, "notes": ["with one cell, the barrier is that of the arrangement found, and another search could give a different one", "arsenic's chemical potential is against its layers as r²SCAN relaxed them, which lie much further apart than in grey arsenic", "every interface is clean and at 0 K; the search lets the outer 3 to 4 Å of each crystal mix, which for a reactive metal can take up most or all of the contact, as that may be only 11 Å thick", "the search is short and can miss the lowest arrangement, and the barriers have no image lowering or band bending", "the k-mesh is shifted to leave out the zone's centre, so states at a band's very edge aren't sampled; a negative barrier means that the Fermi level lies in the band, and its size is rough", "VASP supplied the band edges' small steps from the k-mesh to the true extrema, and the spin–orbit shift"], "caution": "Some of these results are doubtful; see the notes after them.", "electron_barrier_eV": 0.7, "hole_barrier_eV": 1.29, "hse06_band_gap_eV": 1.99, "interface_energy_J_per_m2": 1.17, "interface_energy_with_no_reservoir_J_per_m2": 2.04, "values_are": "means over the cells", "cells_without_a_result": 0, "barrier_standard_error_eV": 0.14, "barrier_standard_error_is": "from the 0.14 eV by which such a contact's cells usually scatter", "chemical_potentials_against_the_elements_eV": {"Al": -0.63, "As": -0.63, "Hf": -0.7, "Si": -1.05}, "cells": [{"contact_face": "(110)", "contact_strains_percent": [-0.7, -5.0], "area_angstrom2": 68.4, "formula": "Al37As41Hf31Si16", "electron_barrier_eV": 0.7, "hole_barrier_eV": 1.29, "interface_energy_J_per_m2": 1.17, "rough_electron_barriers_at_the_semiconductors_upper_and_lower_faces_from_the_field_in_its_middle_eV": [0.78, 0.62], "k_mesh": [4, 4, 1], "largest_force_eV_per_angstrom": 0.09, "relaxation_settled": true, "thickest_mixed_layer_angstrom": 0.8, "contact_atoms": 47, "contact_atoms_over_3.6_angstrom_from_the_semiconductors": 29, "structure_from_the_learned_potential": {"lattice_angstrom": [[4.014, 5.676, 0.0], [-8.028, 5.676, 0.0], [0.763, 2.927, 38.283]], "species": ["Hf", "Si", "Hf", "Si", "Si", "Si", "Hf", "Hf", "Si", "Si", "Hf", "Hf", "Hf", "Hf", "Hf", "Hf", "Hf", "Hf", "As", "As", "As", "Al", "As", "Al", "Al", "Al", "As", "As", "As", "Al", "Al", "Al", "Al", "Al", "As", "As", "As", "Al", "As", "Al", "As", "Al", "As", "Al", "As", "Al", "As", "Al", "As", "Al", "As", "Al", "As", "Al", "As", "Al", "As", "Al", "As", "Al", "As", "Al", "As", "Al", "As", "Al", "As", "Al", "As", "Al", "As", "Al", "As", "Al", "As", "Al", "As", "Al", "As", "As", "As", "As", "Al", "Al", "Al", "Al", "As", "Al", "Al", "As", "As", "As", "Al", "As", "As", "Hf", "Hf", "Hf", "Hf", "As", "Hf", "Hf", "Hf", "Si", "Si", "Hf", "Si", "Si", "Hf", "Hf", "Hf", "Si", "Si", "Si", "Si", "Hf", "Hf", "Hf", "Hf", "Hf", "Hf", "Hf", "Hf", "Si", "Si"], "cartesian_positions_angstrom": [[0.75, 6.516, -17.191], [-3.854, 3.43, -17.2], [-4.448, 10.195, -17.168], [-5.842, 4.854, -17.176], [-3.86, 7.612, -17.165], [-1.893, 6.225, -17.159], [-6.504, 7.407, -17.134], [-1.21, 3.655, -17.126], [-0.877, 1.185, -15.945], [1.212, 4.17, -15.894], [-1.854, 8.402, -15.578], [-3.872, 5.487, -15.405], [-2.96, 2.615, -14.673], [-4.835, 8.385, -14.607], [-0.785, 5.589, -14.608], [-6.851, 5.563, -14.522], [0.082, 2.683, -14.097], [2.138, 5.607, -13.82], [-2.792, 6.942, -13.515], [-4.072, 4.206, -12.496], [-4.0, 10.072, -12.166], [-1.953, 2.733, -12.05], [0.035, 4.487, -12.071], [-6.034, 8.454, -12.024], [-2.041, 8.566, -11.942], [-3.974, 5.604, -10.239], [-5.982, 7.053, -10.034], [-2.034, 7.105, -9.983], [2.001, 7.147, -9.968], [-4.038, 11.384, -10.035], [-0.008, 5.732, -9.967], [-5.993, 8.494, -8.019], [-2.012, 8.528, -7.991], [-2.015, 2.882, -7.971], [-4.022, 4.279, -8.118], [-4.016, 9.943, -8.049], [0.022, 4.243, -8.029], [-4.014, 5.676, -6.021], [-2.007, 7.095, -6.021], [-8.028, 5.676, -6.021], [-6.021, 7.095, -6.021], [0.0, 5.676, -6.021], [-2.007, 1.419, -6.021], [-2.007, 8.514, -4.014], [-4.014, 4.257, -4.014], [-6.021, 8.514, -4.014], [-4.014, 9.934, -4.014], [-2.007, 2.838, -4.014], [0.0, 4.257, -4.014], [-4.014, 5.676, -2.007], [-2.007, 7.095, -2.007], [0.0, 0.0, -2.007], [-6.021, 7.095, -2.007], [0.0, 5.676, -2.007], [-2.007, 1.419, -2.007], [-2.007, 8.514, 0.0], [-4.014, 4.257, 0.0], [-6.021, 8.514, 0.0], [-4.014, 9.934, 0.0], [-2.007, 2.838, 0.0], [0.0, 4.257, 0.0], [-4.014, 5.676, 2.007], [-2.007, 7.095, 2.007], [-8.028, 5.676, 2.007], [-6.021, 7.095, 2.007], [0.0, 5.676, 2.007], [-2.007, 1.419, 2.007], [-2.007, 8.514, 4.014], [-4.014, 4.257, 4.014], [2.007, 2.838, 4.014], [-4.014, 9.934, 4.014], [-2.007, 2.838, 4.014], [0.0, 4.257, 4.014], [-4.014, 5.676, 6.021], [-2.007, 7.095, 6.021], [-8.028, 5.676, 6.021], [-6.021, 7.095, 6.021], [0.0, 5.676, 6.021], [-2.007, 1.419, 6.021], [-4.053, 4.252, 7.955], [-3.98, 9.897, 8.034], [-0.006, 4.247, 8.061], [-2.03, 2.884, 7.957], [-1.997, 8.47, 8.061], [-6.009, 8.489, 8.116], [-4.036, 5.796, 9.827], [2.002, 7.009, 9.829], [-3.953, 11.432, 9.923], [-0.079, 5.676, 10.052], [-2.051, 7.157, 10.189], [-5.989, 7.224, 10.35], [-3.875, 4.048, 11.501], [-1.9, 2.547, 11.878], [-4.291, 10.32, 12.092], [-0.018, 4.297, 12.137], [-2.782, 8.267, 12.653], [-5.463, 5.628, 12.841], [-6.013, 8.567, 13.295], [-2.151, 5.488, 13.455], [0.219, 0.936, 13.487], [-0.04, 8.432, 13.723], [1.038, 5.648, 14.307], [-1.133, 2.822, 14.504], [-4.107, 7.057, 14.635], [-2.066, 9.765, 14.856], [-6.504, 6.562, 15.98], [0.963, 3.517, 16.013], [-1.018, 4.943, 16.048], [-1.734, 7.45, 16.071], [-3.703, 4.642, 16.068], [-4.46, 9.419, 16.06], [0.919, 7.696, 16.151], [2.887, 6.309, 16.201], [-2.079, 9.874, 17.32], [-4.133, 7.034, 17.276], [-1.07, 2.79, 17.805], [0.918, 5.597, 17.868], [-4.089, 11.284, 18.596], [-6.103, 8.454, 18.572], [-0.094, 8.449, 18.613], [-2.093, 5.622, 18.578], [-5.104, 5.62, 19.368], [-3.108, 8.452, 19.333], [1.935, 7.049, 19.882], [-0.09, 4.178, 19.881]]}, "structure_relaxed_in_r2scan": {"lattice_angstrom": [[4.014, 5.676, 0.0], [-8.028, 5.676, 0.0], [0.76, 2.933, 38.326]], "species": ["Hf", "Si", "Hf", "Si", "Si", "Si", "Hf", "Hf", "Si", "Si", "Hf", "Hf", "Hf", "Hf", "Hf", "Hf", "Hf", "Hf", "As", "As", "As", "Al", "As", "Al", "Al", "Al", "As", "As", "As", "Al", "Al", "Al", "Al", "Al", "As", "As", "As", "Al", "As", "Al", "As", "Al", "As", "Al", "As", "Al", "As", "Al", "As", "Al", "As", "Al", "As", "Al", "As", "Al", "As", "Al", "As", "Al", "As", "Al", "As", "Al", "As", "Al", "As", "Al", "As", "Al", "As", "Al", "As", "Al", "As", "Al", "As", "Al", "As", "As", "As", "As", "Al", "Al", "Al", "Al", "As", "Al", "Al", "As", "As", "As", "Al", "As", "As", "Hf", "Hf", "Hf", "Hf", "As", "Hf", "Hf", "Hf", "Si", "Si", "Hf", "Si", "Si", "Hf", "Hf", "Hf", "Si", "Si", "Si", "Si", "Hf", "Hf", "Hf", "Hf", "Hf", "Hf", "Hf", "Hf", "Si", "Si"], "cartesian_positions_angstrom": [[0.74, 6.499, -17.196], [-3.866, 3.408, -17.198], [-4.456, 10.177, -17.192], [-5.858, 4.831, -17.186], [-3.878, 7.598, -17.179], [-1.902, 6.204, -17.16], [-6.517, 7.381, -17.132], [-1.224, 3.636, -17.133], [-0.89, 1.173, -15.949], [1.191, 4.148, -15.923], [-1.872, 8.383, -15.578], [-3.885, 5.47, -15.402], [-2.941, 2.604, -14.691], [-4.811, 8.404, -14.617], [-0.808, 5.546, -14.62], [-6.878, 5.486, -14.544], [0.119, 2.645, -14.088], [2.097, 5.587, -13.838], [-2.783, 6.937, -13.51], [-4.093, 4.214, -12.46], [-4.004, 10.087, -12.135], [-1.984, 2.745, -12.047], [0.011, 4.49, -12.076], [-6.017, 8.492, -12.018], [-2.051, 8.557, -11.949], [-3.974, 5.601, -10.25], [-5.968, 7.074, -10.027], [-2.026, 7.11, -9.978], [2.016, 7.152, -9.963], [-4.017, 11.404, -10.031], [0.002, 5.75, -9.98], [-5.992, 8.504, -8.026], [-2.004, 8.532, -7.999], [-2.015, 2.888, -7.982], [-4.021, 4.293, -8.099], [-4.008, 9.951, -8.039], [0.023, 4.257, -8.028], [-4.014, 5.676, -6.021], [-2.007, 7.095, -6.021], [-8.028, 5.676, -6.021], [-6.021, 7.095, -6.021], [0.0, 5.676, -6.021], [-2.007, 1.419, -6.021], [-2.007, 8.514, -4.014], [-4.014, 4.257, -4.014], [-6.021, 8.514, -4.014], [-4.014, 9.934, -4.014], [-2.007, 2.838, -4.014], [0.0, 4.257, -4.014], [-4.014, 5.676, -2.007], [-2.007, 7.095, -2.007], [0.0, 0.0, -2.007], [-6.021, 7.095, -2.007], [0.0, 5.676, -2.007], [-2.007, 1.419, -2.007], [-2.007, 8.514, 0.0], [-4.014, 4.257, 0.0], [-6.021, 8.514, 0.0], [-4.014, 9.934, 0.0], [-2.007, 2.838, 0.0], [0.0, 4.257, 0.0], [-4.014, 5.676, 2.007], [-2.007, 7.095, 2.007], [-8.028, 5.676, 2.007], [-6.021, 7.095, 2.007], [0.0, 5.676, 2.007], [-2.007, 1.419, 2.007], [-2.007, 8.514, 4.014], [-4.014, 4.257, 4.014], [2.007, 2.838, 4.014], [-4.014, 9.934, 4.014], [-2.007, 2.838, 4.014], [0.0, 4.257, 4.014], [-4.014, 5.676, 6.021], [-2.007, 7.095, 6.021], [-8.028, 5.676, 6.021], [-6.021, 7.095, 6.021], [0.0, 5.676, 6.021], [-2.007, 1.419, 6.021], [-4.032, 4.239, 7.94], [-3.984, 9.904, 8.021], [0.019, 4.25, 8.043], [-2.001, 2.876, 7.979], [-2.001, 8.484, 8.062], [-5.997, 8.477, 8.121], [-4.031, 5.8, 9.8], [2.041, 7.013, 9.856], [-3.914, 11.412, 9.945], [-0.044, 5.682, 10.05], [-2.033, 7.144, 10.147], [-5.97, 7.228, 10.296], [-3.864, 4.081, 11.49], [-1.889, 2.657, 11.856], [-4.234, 10.299, 12.121], [0.016, 4.384, 12.146], [-2.789, 8.228, 12.597], [-5.453, 5.625, 12.872], [-5.976, 8.617, 13.355], [-2.166, 5.459, 13.493], [0.279, 1.027, 13.409], [-0.067, 8.458, 13.744], [1.005, 5.667, 14.347], [-1.134, 2.786, 14.501], [-4.096, 7.062, 14.659], [-2.133, 9.744, 14.857], [-6.53, 6.565, 15.977], [0.928, 3.516, 16.069], [-1.053, 4.918, 16.054], [-1.74, 7.44, 16.093], [-3.743, 4.635, 16.047], [-4.502, 9.414, 16.103], [0.904, 7.706, 16.172], [2.87, 6.3, 16.207], [-2.089, 9.866, 17.337], [-4.146, 7.018, 17.283], [-1.097, 2.781, 17.833], [0.877, 5.604, 17.866], [-4.111, 11.272, 18.632], [-6.128, 8.456, 18.599], [-0.1, 8.439, 18.642], [-2.116, 5.605, 18.608], [-5.122, 5.61, 19.405], [-3.12, 8.438, 19.361], [1.912, 7.025, 19.911], [-0.103, 4.182, 19.906]]}}], "notes_on_the_results": {"notes": ["in cell 1 the two interfaces together are rich in the semiconductor's anions, as the search could choose among a face's endings and add atoms; a real contact with fewer to draw on could have another barrier", "the search could add or remove atoms at the chemical potentials given, as if from a reservoir, and the interface energy includes what that gained; had the two crystals been their only source, with pure elements left over, the same cells would give 2.04 J/m², or less if those elements reacted in turn"]}, "run_times": ["structure search with the learned potential PET-MAD (125 atoms): 695 s on 16 vCPUs (AMD EPYC).", "r²SCAN relaxation in our DFT code (125 atoms): 150 s on 16 vCPUs (AMD EPYC).", "r²SCAN single point in our DFT code (125 atoms): 1,144 s on 16 vCPUs (AMD EPYC)."]}